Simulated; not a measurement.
{"formula": "HgIn4P4S", "space_group": "R3m", "property": "Seebeck coefficient against doping and temperature", "of": {"carriers": "holes"}, "method": {"name": "Boltzmann equation at a constant relaxation time, on HSE06's bands with spin–orbit coupling, as our own script fitted them to its levels and r²SCAN's", "program": "The DFT code and BoltzTraP2 26.3.1", "known_error": "In our tests on 16 doped crystals with gaps under 1 eV in r²SCAN, it missed 66 measured coefficients by 20 μV/K in the median, and nine in ten by under 70. Our checks add no k-points between the lines that a note describes, so a value can occasionally be off by several times what they show, above all where many bands cross near an edge, as in a supercell."}, "notes": ["Each mass is that of one parabolic band with as many holes and the same conductivity or Seebeck coefficient.", "The values without an axis are for grains of all orientations side by side.", "While one sign of carrier conducts, the coefficient depends on how the relaxation time changes with energy, and not on its length. The second set of values has scattering in proportion to the density of states, which in doped crystals missed measurements by more, nearly always falling short, and sometimes had the wrong sign.", "Doping only moves the Fermi level in the static crystal's bands, which is crude at 10²¹ per cm³. Phonon drag and polarons are left out, and whether the crystal can be so doped or so heated isn't calculated.", "The remaining notes are on the crystal's structure and ground state.", "Without spin–orbit coupling, a narrow gap in r²SCAN+rVV10 of a compound of Sb, Te, Hg or Tl can be too wide as well as too narrow."], "values": {"net_doping_per_cm3": [1e+18, 1e+19, 1e+20, 1e+21], "seebeck_coefficient_microvolt_per_K": {"300 K": [445, 258, 116, 44], "600 K": [578, 383, 207, 85], "900 K": [654, 458, 271, 119]}, "seebeck_coefficient_with_scattering_by_density_of_states_microvolt_per_K": {"300 K": [344, 162, 57, 18], "600 K": [478, 284, 126, 43], "900 K": [507, 361, 184, 67]}, "seebeck_coefficient_by_axis_microvolt_per_K": {"a": {"300 K": [444, 258, 113, 42], "600 K": [571, 375, 198, 80], "900 K": [643, 447, 259, 115]}, "c": {"300 K": [451, 264, 146, 53], "600 K": [647, 452, 281, 102], "900 K": [718, 526, 332, 135]}}, "conductivity_over_relaxation_time_1e18_per_ohm_m_s": {"300 K": [0.049, 0.46, 3.6, 33], "600 K": [0.038, 0.37, 3.5, 33], "900 K": [0.035, 0.35, 3.4, 33]}, "conductivity_over_relaxation_time_by_axis_1e18_per_ohm_m_s": {"a": {"300 K": [0.068, 0.64, 5.1, 38], "600 K": [0.051, 0.5, 4.6, 38], "900 K": [0.045, 0.45, 4.3, 38]}, "c": {"300 K": [0.011, 0.11, 0.84, 23], "600 K": [0.012, 0.12, 1.2, 23], "900 K": [0.015, 0.15, 1.6, 22]}}, "undoped_seebeck_coefficient_microvolt_per_K": {"600 K": -731, "900 K": -482}, "undoped_seebeck_coefficient_with_scattering_by_density_of_states_microvolt_per_K": {"600 K": -968, "900 K": -640}, "undoped_seebeck_coefficient_by_axis_microvolt_per_K": {"a": {"600 K": -625, "900 K": -414}, "c": {"600 K": -945, "900 K": -614}}, "undoped_conductivity_over_relaxation_time_1e18_per_ohm_m_s": {"600 K": 4.4e-05, "900 K": 0.0035}, "undoped_conductivity_over_relaxation_time_by_axis_1e18_per_ohm_m_s": {"a": {"600 K": 4.4e-05, "900 K": 0.0035}, "c": {"600 K": 4.3e-05, "900 K": 0.0035}}, "undoped_carriers_of_each_sign_per_cm3": {"600 K": 150000000000000.0, "900 K": 1.3e+16}, "fermi_level_below_the_valence_band_top_eV": {"300 K": [-0.06, 0.0, 0.09, 0.32], "600 K": [-0.2, -0.08, 0.06, 0.31], "900 K": [-0.37, -0.19, 0.0, 0.29]}, "conductivity_mass_in_electron_masses": {"300 K": [0.58, 0.61, 0.77, 0.85], "600 K": [0.74, 0.75, 0.81, 0.86], "900 K": [0.81, 0.81, 0.83, 0.87]}, "seebeck_mass_in_electron_masses": {"300 K": [0.68, 0.73, 0.93, 1.5], "600 K": [0.97, 0.98, 1.1, 1.5], "900 K": [1.2, 1.2, 1.2, 1.5]}, "highest_power_factor_over_relaxation_time_1e10_W_per_m_K2_s": {"300 K": 6.7, "600 K": 24, "900 K": 46}, "doping_at_that_power_factor_per_cm3": {"300 K": 5e+20, "600 K": 1e+21, "900 K": 1e+21}, "seebeck_coefficient_at_that_power_factor_microvolt_per_K": {"300 K": 61, "600 K": 85, "900 K": 119}, "with_a_coefficient_of_at_least_100_microvolt_per_K": {"highest_power_factor_over_relaxation_time_1e10_W_per_m_K2_s": {"300 K": 5.0, "600 K": 23}, "doping_at_that_power_factor_per_cm3": {"300 K": 1e+20, "600 K": 7e+20}, "seebeck_coefficient_at_that_power_factor_microvolt_per_K": {"300 K": 101, "600 K": 100}}, "gap_of_these_bands_eV": 1.16}, "structure": {"cell": {"a": 4.158, "c": 51.099}, "sites": [["Hg", "3a", 0, 0, 0], ["In", "3a", 0, 0, 0.1974], ["In", "3a", 0, 0, 0.3976], ["In", "3a", 0, 0, 0.5969], ["In", "3a", 0, 0, 0.7975], ["P", "3a", 0, 0, 0.0481], ["P", "3a", 0, 0, 0.2474], ["P", "3a", 0, 0, 0.4477], ["P", "3a", 0, 0, 0.8475], ["S", "3a", 0, 0, 0.6455]], "relaxed_in": "r²SCAN+rVV10", "starting_structure": "a calculated one, made by putting other elements into a structure from the Materials Project or the Crystallography Open Database and relaxing it with the learned potential PET-OMat"}, "ground_state": {"method": "r²SCAN+rVV10", "program": "dft", "energy_above_hull_meV_per_atom": 26, "magnetic_order": "none"}, "notes_on_the_results": {"notes": ["The bands are r²SCAN's, corrected by a fit to HSE06's own levels at 40 k-points. Near the edges the fit misses a point that is left out of it by about 4 meV, on average.", "The bands have a gap of 1.16 eV, against a gap of 0.76 eV in r²SCAN with spin–orbit coupling.", "The sums count the calculated bands' states within 1.2 eV of the band edges, with BoltzTraP2's limit on the Fermi function's argument (fd._FD_XMAX) set to 60. For the second set, our script finds the mean squared velocity at each energy in bins of 0.005 meV, on up to eight randomly shifted k-meshes.", "BoltzTraP2 interpolated the bands from 801 k-points that symmetry leaves distinct, and misses further points near the edges by about 1 meV. The crystal's lattice planes lie up to 17.0 Å apart, so each k-point near a band edge was put on a line of 16 across the zone, at right angles to those planes. As a check, the sums were repeated with lines of half as many, and with a Fourier series that is smoother from one line to the next, each time with other random shifts. That changes the given tables of Seebeck coefficients and conductivities by 2% or less, with a coefficient's size taken as at least 86 μV/K and at most 500.", "At 900 K and light doping, the undoped crystal's own electrons and holes shrink the second set's values. Those values then hang on the gap.", "The undoped values hang on the gap, and the coefficient above all on the assumption that electrons and holes have the same relaxation time. At 600 and 900 K they hold only for a perfect crystal, since a real one's defects can outnumber so few carriers. At 300 K so few carriers cross the gap that they aren't given.", "The highest power factor is sought among the dopings of 10¹⁷ to 10²¹ per cm³ that give the coefficient the carriers' own sign, and leave the Fermi level within 0.5 eV of the gap. At 600 and 900 K it is still rising at one of those limits. At 300 and 600 K its coefficient is under 100 μV/K in size, so the carriers' own conduction of heat would leave a poor thermoelectric."]}, "run_times": {"this_property": ["r²SCAN single point, 2 runs (10 atoms): 12 s (49 k-points) and 19 s (196 k-points) on 4 vCPUs (AMD EPYC).", "r²SCAN single point with band energies, 2 runs (10 atoms, 121 k-points): 11 s (bands at 3 k-points) and 28 s (bands at 72 k-points) on 4 vCPUs (AMD EPYC).", "r²SCAN+SOC single point with band energies, 11 runs (10 atoms, 100 k-points): from 14 s (bands at 4 k-points) to 2.7 min (bands at 138 k-points) on 16 vCPUs, summing to 12 min.", "Gaussian-process model of a hybrid's correction to the bands, 3 runs: 1 to 2 s each on 4 vCPUs (AMD EPYC), summing to 4 s.", "HSE06+SOC single point with band energies, 2 runs (10 atoms, 16 k-points, light settings): 4.3 min (bands at 16 k-points) and 5.2 min (bands at 20 k-points) on 16 vCPUs (AMD EPYC).", "BoltzTraP2, band interpolation and Boltzmann transport, 3 runs (10 atoms, 28 bands): from 58 s (413 irreducible k-points) to 72 s (801 irreducible k-points) on 4 vCPUs (AMD EPYC), summing to 3.1 min.", "Together these used 6.2 vCPU-hours."]}}